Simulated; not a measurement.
{"formula": "Cs4AtCl3", "space_group": "Cmmm", "property": "refractive index and optical absorption", "method": {"name": "r²SCAN with spin–orbit coupling, by independent particles, with the shift that would give HSE06's gap without the coupling, and without excitons, local fields or phonons", "program": "dft", "known_error": "In our tests it missed 15 measured gaps of compounds of Tl, Pb or Bi by 0.4 eV on average, mostly too low, and eight refractive indices were 4% too high."}, "notes": ["Each transition is smeared by 0.1 eV, which limits how well an onset is placed.", "The onsets rest on HSE06's gap, which is too narrow in such halides, and leave out excitons, which lower a real edge and so take back part of that error. In our tests on five, that gap lay from 1.5 eV under the measured edge of absorption to 0.3 above it.", "The remaining notes are on the crystal's structure and ground state.", "Nearly all the compounds of At from which the hull is built are copies of like elements' compounds, so a missing competing phase is likelier than usual.", "Spin–orbit coupling, left out unless a result names it, is strong in At. In our r²SCAN tests it raised four astatides' formation energies by 0.2 eV per At atom, lowered KAtF₄'s by as much, and narrowed the astatides' gaps by up to 0.9 eV.", "The gap in r²SCAN+rVV10 is typically 20 to 30% too narrow, by our tests.", "With spin–orbit coupling a gap in r²SCAN+rVV10 is usually too narrow, so it needn't be nearer the real one than the gap without."], "structure": {"cell": {"a": 10.121, "b": 14.341, "c": 5.07}, "sites": [["Cs", "4g", 0.2251, 0, 0], ["Cs", "4j", 0, 0.2383, 0.5], ["At", "2c", 0.5, 0, 0.5], ["Cl", "2d", 0, 0, 0.5], ["Cl", "4e", 0.25, 0.25, 0]], "relaxed_in": "r²SCAN+rVV10", "starting_structure": "a guess, made by putting other elements into another crystal's structure, with its cell estimated from like compounds, by learned potentials and a fit to DFT's volumes"}, "values": {"refractive_index_at_long_wavelengths": 1.65, "electronic_permittivity": 2.73, "refractive_index_at_589_nm": 1.68, "refractive_index_at_589_nm_by_polarisation": {"along a": 1.69, "along b": 1.68, "along c": 1.68}, "birefringence_at_long_wavelengths": 0.005, "birefringence_at_589_nm": 0.006, "abbe_number": 29, "onset_of_direct_absorption_at_1_per_μm_eV": 4.24, "onset_above_band_gap_eV": 0.2, "onset_of_direct_absorption_at_10_per_μm_eV": 5.04, "direct_absorption_at_589_nm_per_μm": 0, "efficiency_of_an_ideal_solar_cell_0.5_μm_thick_by_direct_absorption_percent": 0.0}, "ground_state": {"method": "r²SCAN+rVV10", "program": "dft", "energy_above_hull_meV_per_atom": 67, "magnetic_order": "none"}, "notes_on_the_results": {"notes": ["Every transition is moved up by 0.43 eV, which without the coupling would make the least direct gap 4.70 eV, as in HSE06. The coupling narrows r²SCAN's least direct gap by 0.65 eV, to 3.61 eV, which the shift makes 4.04 eV. It narrows r²SCAN's band gap by 0.65 eV, and the same change turns the 4.70 eV in HSE06 into 4.04 eV.", "Some polarisation reaches 1 per μm at 4.11 eV, and at 4.31 eV all of them do, a spread of 0.20 eV. By axis, it is first reached at 4.29 eV along a, 4.31 eV along b and 4.11 eV along c.", "Up to 11 eV, the mean ε₂, smoothed by 0.1 eV, has peaks of 1.8 at 6.3 eV, 3.2 at 7.8 eV, 2.2 at 9.2 eV and 2.3 at 10.3 eV.", "Without the coupling, by the same functional and shift, absorption would reach 1 per μm at 4.92 eV, which is 0.22 eV above its band gap of 4.70 eV; the spread between polarisations would be 0.27 eV; the index at 589 nm would be 1.67; the Abbe number would be 32.9; a film's efficiency would be 0.0%."]}, "run_times": {"this_property": ["r²SCAN single point, 2 runs (8 atoms): 11 s (32 k-points) and 23 s (120 k-points) on 4 vCPUs (Intel Xeon).", "r²SCAN single point with band energies, 2 runs (8 atoms, 32 k-points): 14 s (bands at 4 k-points) and 23 s (bands at 33 k-points) on 4 vCPUs (Intel Xeon).", "HSE06 single point with band energies (8 atoms, 16 k-points, bands at 1 k-point): 13 s on 16 vCPUs (Intel Xeon).", "r²SCAN+SOC single point with band energies (8 atoms, 32 k-points, with a search for the band edges over many further k-points): 3.1 min on 16 vCPUs (Intel Xeon).", "r²SCAN+SOC single point with independent-particle optics (8 atoms, 54 k-points, 1,458-point k-mesh for the optics, 122 empty bands): 36 min on 16 vCPUs (Intel Xeon).", "r²SCAN single point with independent-particle optics (8 atoms, 54 k-points, 1,458-point k-mesh for the optics, 61 empty bands): 2.4 min on 16 vCPUs (Intel Xeon).", "r²SCAN single point with independent-particle optics (8 atoms, 54 k-points, 61 empty bands, k·p interpolation between the k-points): 4.6 min on 4 vCPUs (Intel Xeon).", "Together these used 12 vCPU-hours."]}}